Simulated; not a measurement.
{"formula": "Cu2AgAu4", "space_group": "Pbam", "property": "orbital make-up of the electronic states", "method": {"name": "r²SCAN, with Löwdin's projections of the states", "program": "our DFT code", "known_error": "In our tests on 61 crystals, our DFT code and VASP agreed within 0.05 eV on a centre and 1 point on a share nine times in ten, but another choice of orbitals often changes a share by 10 to 60% of itself, and typically moves a centre by 0.1 eV, or by 0.3 for an early metal's d and 0.7 for a metal's p."}, "notes": ["Our DFT code projects the states on free atoms' orbitals, made orthogonal by Löwdin's method, and our own script averages over energy, so counts and shares are approximate.", "A shell's centre is the mean energy of the middle 80% of its filled states, over all its element's atoms, and its marks are the means around their 10% and 90% points. Its count includes its share of the bonds, so a formally empty shell has one too.", "Energies are from the Fermi level, and states are counted down to −12 eV. A shell may have gaps between its marks, so its centre is a mean and needn't be a level. Weight in a distant band can pull a mark far out, and the centre too.", "Densities of states are of both spins, and are converged to about 5%, except beside narrow peaks and in dips. Those at the Fermi level are averaged over about 0.1 eV, so beside a steep edge they take in its tail.", "These states are calculated without spin–orbit coupling, which would split Au 5d."], "caution": "Some of these results are doubtful; see the notes after them.", "values": {"filled_shells": {"Cu 3d": {"electrons_per_atom": 9.8, "centre_eV": -2.43, "lower_mark_eV": -4.4, "upper_mark_eV": -1.7}, "Ag 4d": {"electrons_per_atom": 9.9, "centre_eV": -4.56, "lower_mark_eV": -6.0, "upper_mark_eV": -2.8}, "Au 5d": {"electrons_per_atom": 9.8, "centre_eV": -4.36, "lower_mark_eV": -6.2, "upper_mark_eV": -2.2}}, "states_at_the_fermi_level_per_eV_per_atom": 0.3, "mean_states_per_eV_per_atom_in_ranges_from_the_fermi_level": {"−1.5 to 0 eV": 0.31, "−0.3 to 0 eV": 0.3, "0 to 0.3 eV": 0.29, "0 to 1.5 eV": 0.27}, "shares_at_the_fermi_level_percent": {"Au 5d": 17, "Cu 3d": 9, "Ag 4d": 3, "the rest": 71}, "states_at_the_fermi_level_per_eV_per_atom_of_its_element": {"Cu 3d": 0.097, "Ag 4d": 0.056, "Au 5d": 0.088}}, "structure": {"cell": {"a": 5.373, "b": 10.338, "c": 4.183}, "sites": [["Cu", "4g", 0.167, 0.1458, 0], ["Ag", "2b", 0, 0, 0.5], ["Au", "4g", 0.1822, 0.4041, 0], ["Au", "4h", 0.0786, 0.7258, 0.5]], "relaxed_in": "r²SCAN", "starting_structure": "a calculated one from the Alexandria database"}, "ground_state": {"method": "r²SCAN", "program": "our DFT code", "energy_above_hull_meV_per_atom": 78, "magnetic_order": "none"}, "notes_on_the_results": {"notes": ["Within 1.5 eV of the Fermi level the density of states, per eV and atom and averaged over about 0.1 eV, is highest (0.68) at the lower end of that range. Within 1.5 eV of the Fermi level it is lowest (0.24) at +0.60 eV.", "The rest of the states lies in shells that aren't named, such as most elements' outer s, or in no orbital, as between the atoms. At the Fermi level it is so large that the named shells are a poor description. Most metals' empty p shells aren't projected on, so their neighbours' counts and shares take in part of that weight."]}, "run_times": {"this_property": ["Our DFT code, r²SCAN single point with density of states (14 atoms, 252 k-points, 1,344-point k-mesh for the density of states): 65 s on 16 vCPUs (Intel Xeon)."]}}